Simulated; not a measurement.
{"material": "amorphous Si₆₉Ge₃₁ oxide", "nominal_atomic_percent": {"Ge": 10.33, "O": 66.67, "Si": 23.0}, "how_its_cells_were_made": "The learned potential PET-MAD-S 1.6 cooled 6 melts of about 100 atoms (starting temperature 4000 to 4500 K) at 88 to 99 K/ps, with its pressure corrected to DFT's, to 45% of their starting temperature, and then to 300 K in a few ps. VASP, in r²SCAN+rVV10 without spin, then relaxed each glass's atoms and volume at 0 K. Springs kept the hot anions from pairing. So fast a quench leaves more disorder than a real glass has, and the composition may really crystallise or unmix.", "cell": "Number 1 of 6. One cell's values scatter about the glass's.", "atoms_in_the_cell": {"Ge": 10, "O": 66, "Si": 23}, "structure": {"method": "A learned potential's quench, last relaxed in r²SCAN+rVV10 by our DFT code.", "cubic_cell_side_angstrom": 11.626, "positions_angstrom": {"Ge": [[7.55, 1.18, 5.51], [3.42, 3.38, 1.28], [8.38, 2.39, 11.45], [6.96, 6.07, 8.45], [9.78, 4.94, 7.93], [10.3, 2.53, 6.31], [5.56, 4.19, 10.76], [2.4, 5.75, 3.38], [7.52, 9.15, 8.69], [10.14, 9.44, 7.67]], "O": [[10.1, 5.67, 9.45], [5.72, 2.09, 8.38], [8.23, 6.33, 5.25], [10.7, 8.85, 9.21], [7.21, 10.86, 0.89], [5.97, 1.9, 5.75], [9.31, 8.28, 6.67], [4.02, 3.06, 4.41], [5.79, 5.14, 4.7], [9.38, 11.18, 2.21], [11.41, 5.43, 11.57], [7.56, 9.48, 3.11], [5.18, 8.78, 2.34], [9.97, 6.63, 2.28], [3.56, 0.77, 9.37], [8.65, 2.03, 6.55], [8.19, 1.25, 3.91], [4.24, 3.62, 9.78], [11.35, 1.25, 5.66], [3.53, 1.7, 6.97], [6.05, 5.63, 9.89], [2.47, 2.81, 11.55], [4.83, 4.3, 0.74], [7.83, 7.47, 9.04], [8.03, 4.77, 7.94], [2.46, 4.47, 2.22], [0.7, 9.23, 11.3], [5.5, 11.24, 8.04], [10.75, 3.46, 4.84], [10.41, 5.91, 6.63], [3.1, 5.38, 4.95], [0.94, 7.17, 9.73], [11.42, 10.24, 6.84], [8.76, 10.32, 8.23], [8.39, 0.78, 10.7], [7.3, 7.08, 2.13], [3.13, 9.48, 3.96], [5.81, 0.47, 10.57], [3.57, 1.91, 2.21], [8.94, 8.75, 1.02], [10.57, 7.61, 4.55], [10.75, 1.55, 3.01], [6.44, 9.06, 7.32], [3.35, 7.09, 2.86], [8.81, 6.12, 0.1], [1.72, 6.96, 0.56], [1.34, 0.46, 7.94], [7.32, 11.16, 6.0], [2.35, 10.36, 6.27], [10.6, 3.4, 7.79], [1.95, 2.79, 8.91], [6.86, 3.09, 11.0], [1.54, 9.58, 8.71], [2.12, 5.05, 10.32], [6.17, 7.7, 4.52], [8.61, 2.08, 1.52], [2.7, 9.21, 1.43], [9.56, 3.59, 11.01], [7.11, 9.9, 10.2], [3.26, 0.45, 4.39], [0.3, 8.39, 2.27], [4.67, 3.99, 6.72], [1.51, 2.32, 3.91], [6.13, 6.43, 6.95], [0.7, 6.06, 3.5], [4.88, 10.4, 5.6]], "Si": [[7.18, 11.32, 10.97], [2.66, 3.56, 10.13], [0.59, 8.74, 9.75], [5.16, 0.74, 9.13], [8.74, 7.15, 1.36], [2.56, 1.44, 8.27], [6.53, 8.22, 3.04], [1.32, 8.49, 0.99], [6.02, 10.49, 6.7], [4.4, 4.43, 5.18], [6.6, 6.39, 5.39], [9.92, 5.18, 10.98], [8.3, 10.06, 1.79], [11.58, 2.14, 4.26], [5.01, 2.42, 6.95], [9.63, 7.01, 5.72], [1.27, 10.55, 7.43], [3.38, 10.61, 5.06], [11.23, 7.18, 3.13], [9.23, 1.11, 2.66], [3.08, 1.91, 3.76], [3.6, 8.66, 2.66], [1.11, 6.12, 10.94]]}}, "density": {"method": "The volume that VASP's r²SCAN+rVV10 gave after the learned potential's quench.", "known_error": "It was 4% from the measured density (root mean square) in 45 oxide glasses and dense films.", "g_per_cm3": 2.57}, "thermal_conductivity": {"method": "Calculated by the harmonic theory of Allen and Feldman, in r²SCAN+rVV10 without spin, by our plane-wave PAW DFT code. That relaxed the cell's atoms again at its volume, to 0.003 eV/Å, and found its force constants by perturbation theory, at 500 eV and Γ. They were interpolated to 4×4×4 wavevectors, with the long-ranged forces of the Born charges. A mode's diffusivity sums its couplings to the others by the heat flux, and we gave that sum's delta function a Gaussian's standard deviation of 1.4 meV, which is four spacings of the lower half of the modes. The modes have Bose–Einstein statistics, and the structure is frozen at every temperature. Anharmonicity, the long free paths of sound waves, any electrons' heat and a film's interfaces are left out.", "known_error": "It usually reads low, and it failed its check on films. For about 55 bulk oxide glasses at room temperature, it gave a median 0.8 of the measured value, and 0.65 to 1.1 for eight in ten. About a quarter of those were measured as diffusivities, which we multiplied by our own heat capacities. For 19 oxide and nitride films the median was 0.8 too, but that range was 0.5 to 1.6, and it predicted the changes between one laboratory's films no better than assuming none. In–Zn and In–Ga–Zn oxides read 0.45 to 0.75, and no oxide of Hf or Zr could be checked. Other temperatures are nearly unchecked, and the cold values can be much lower still, as Si₃N₄'s was at 100 K.", "at_300_k_w_per_m_k": 0.713, "along_x_y_and_z_at_300_k_w_per_m_k": [0.757, 0.65, 0.734], "by_temperature_w_per_m_k": {"100 K": 0.404, "150 K": 0.531, "200 K": 0.613, "250 K": 0.67, "300 K": 0.713, "400 K": 0.773, "500 K": 0.811, "600 K": 0.836}}, "dielectric_response": {"method": "Perturbation theory in r²SCAN+rVV10 by our DFT code, on a shifted 2×2×2 mesh, with the ions' part from the harmonic modes at Γ. One soft mode can dominate that part in a cell.", "known_error": "These weren't themselves checked against measurements. In 356 oxide cells both constants were a median 2% above those of a method in VASP, whose static constant erred by about 25% against measured oxides. That one was 1.6 to 1.8 times too high for five of nine films with much La or Zr, and only 0.4 to 0.6 of the four highest measured constants, those of Nb₂O₅, SrTa₂O₆, LaLuO₃ and a bismuth borate.", "electronic_dielectric_constant": 2.22, "static_dielectric_constant": 4.07, "mean_born_charges_e": {"Ge": 3.15, "O": -1.6, "Si": 3.21}}, "run_times": ["r²SCAN+rVV10 relaxation, perturbation theory with a field and Allen–Feldman sums in our DFT code (99 atoms): 494 s on 16 vCPUs (AMD EPYC)."]}